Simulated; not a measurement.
{"formula": "MgSc2VO6", "space_group": "P1", "property": "spontaneous polarisation and its reversal", "method": {"name": "r²SCAN+U (U = 1 eV on V), by the Berry phase along a path from a relaxed non-polar structure, at 0 K", "program": "The DFT code, with our own scripts for that structure, the path, the branch and the barrier", "known_error": "In our tests on 22 ferroelectric phases, the polarisation at 0 K was typically 28% from the one measured at finite temperature and usually too high, by half or more in all five with barriers under 5 meV per atom. At worst it was 6.6 times the measured one in SrBi₂Ta₂O₉ and 3.5 times in Sn₂P₂S₆, or 1.9 and 2.3 times other published values, which we took up only after seeing those misses. No measurement tests the barrier or the field."}, "notes": ["The polarisation by this route is the change from the reference, a non-polar structure halfway to the reversed crystal, on the one branch that the Berry phase follows over 10 points of a path from there to the crystal, which are interpolated and not relaxed. It is the charge that this route carries, and one that moves other atoms, or turns whole molecules, can give another size or the opposite sign.", "The components add as vectors along the cell's oblique axes, and so aren't projections.", "The shifts of the crystal's sites run from the reference to the crystal, and are measured from the mean of the O atoms.", "References were sought only in the crystal's primitive cell. An antipolar order that needs a larger cell wasn't tried, and could lie far lower, even below the crystal.", "The remaining notes are on the crystal's structure and ground state.", "r²SCAN+U can choose the wrong magnetic order, or give one to a crystal that really has none.", "A U can give moments to a compound with one d electron that really has none, as it does the metal SrVO₃, and VO₂, whose ions really pair."], "caution": "Some of these results are doubtful; see the notes after them.", "structure": {"cell": {"a": 5.155, "b": 5.207, "c": 5.49, "alpha": 90.91, "beta": 117.41, "gamma": 119.74}, "sites": [["Mg", "1a", 0, 0, 0], ["Sc", "1a", 0.5709, 0.2808, 0.8585], ["Sc", "1a", 0.5779, 0.7922, 0.3577], ["V", "1a", 0.9871, 0.4905, 0.48], ["O", "1a", 0.0852, 0.2147, 0.6775], ["O", "1a", 0.0848, 0.3888, 0.1969], ["O", "1a", 0.472, 0.8614, 0.6815], ["O", "1a", 0.4968, 0.106, 0.1851], ["O", "1a", 0.8098, 0.6931, 0.1898], ["O", "1a", 0.8282, 0.5911, 0.6726]], "relaxed_in": "r²SCAN+U (U = 1 eV on V)", "starting_structure": "a calculated one from the Alexandria database"}, "values": {"spontaneous_polarisation_μC_per_cm2": null, "switching_barrier_upper_bound_meV_per_atom": 131, "polar_well_depth_upper_bound_meV_per_atom": null, "ideal_switching_field_upper_bound_MV_per_cm": null, "polarisation_by_this_route_μC_per_cm2": 98.6, "its_components_along_the_axes_μC_per_cm2": {"a": 63.7, "b": 38.4, "c": 117}, "quanta_between_branches_μC_per_cm2": {"a": 76.7, "b": 77.4, "c": 81.7}, "shifts_along_the_polarisation_Å": {"Mg": 0.31, "Sc1": 0.26, "Sc2": 1.34, "V": 0.21, "O1": -0.11, "O2": 0.11, "O3": -0.11, "O4": 0.09, "O5": 0.11, "O6": -0.09}, "reference_band_gap_eV": 1.21, "reference_energy_above_the_crystal_meV_per_atom": null, "reference_structure": {"space_group": "P-1", "cell": {"a": 5.275, "b": 5.285, "c": 5.394, "alpha": 90.85, "beta": 117.95, "gamma": 119.87}, "sites": [["Mg", "1a", 0, 0, 0], ["Sc", "2i", 0.427, 0.7131, 0.1326], ["V", "1g", 0, 0.5, 0.5], ["O", "2i", 0.0973, 0.3893, 0.2393], ["O", "2i", 0.1522, 0.2861, 0.7676], ["O", "2i", 0.4834, 0.8654, 0.7699]]}}, "ground_state": {"method": "r²SCAN+U", "program": "dft", "energy_above_hull_meV_per_atom": 49, "magnetic_order": "ferromagnetic"}, "notes_on_the_results": {"notes": ["The polarisation is given as this route's and not as the crystal's, since the crystal nearly has a centre of symmetry but for the order of its elements. The route takes ions to other sites, and the crystal's own distortion may give far less.", "Relaxed with its symmetry held, the reference came out 62.7 meV per atom above the crystal. It is given with its own axes, origin and order of sites.", "The path has a hump, 48% of the way from the crystal to the reference. It may be far smaller or absent on a better path, and another route could be easier. Without the hump, the barrier would be the reference's own height.", "The ideal field, which is too unsure to be given as a value, came out as at most 79.3 MV/cm, from the path's steepest slope of the energy against the polarisation, with the whole crystal turning over at once. Real crystals switch at far lower fields, by moving the walls between domains, if they don't break down first.", "The path has a gap at every point that was calculated.", "With a U this crystal's electrons have several states, which weren't searched again in the reference. That could therefore lie lower, so its energy, the well's depth and the field aren't given as values. Where a reference slides back into the crystal, it is relaxed again from a symmetric filling of the orbitals, which can leave it tens of meV per atom too high."]}, "run_times": {"this_property": ["r²SCAN+U relaxation, 2 runs (10 atoms, spin-polarised): 27 s (100 k-points, 12 steps) and 29 s (7×7×7 k-mesh, 2 steps) on 16 vCPUs (AMD EPYC).", "r²SCAN+U single point with band energies, 2 runs (10 atoms, 7×7×7 k-mesh, spin-polarised): 24 s (bands at 31 k-points) and 26 s (bands at 262 k-points) on 16 vCPUs (AMD EPYC).", "r²SCAN+U single point with Berry-phase polarisation, 12 runs (10 atoms, 294 k-points, spin-polarised): 18 to 29 s each on 16 vCPUs (AMD EPYC), summing to 4.6 min.", "Together these used 1.7 vCPU-hours."]}}